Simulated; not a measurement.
{"series": "Ions by the loss of CH3 from esters, in the gas", "what_changes": "the molecule", "about": "These values are gathered from the members' own records, and the series may have further members that aren't given here. A pair of members is compared in the methods that have both. The methods disagree on it if two put it in opposite orders, each by more than any stated margin, and it's otherwise too close to tell if one is within that margin. Signs are counted likewise. A percentage is null where the mean size is within the margin. Agreement between methods doesn't show that they're right.", "quantities": [{"quantity": "the threshold at 0 K of dissociative attachment, with the electron on what is lost, in eV", "methods_and_checks": ["A threshold is the least energy that an electron has to bring for the parts at rest, with no barrier or resonance calculated, and a negative one means that the step gives out energy. Single points in PySCF, in a triple-zeta basis with diffuse functions (quadruple zeta for CCSD(T)), on ωB97X-D3(BJ) structures, with a shared spin–orbit shift and, unless the value is vertical, zero-point energy. A member may never have been made. Each ion has the lowest form that any start reached. Other isomers weren't searched for, and may lie lower. Thresholds of attachment aren't checked against measurements."], "members": [{"member": "e⁻ + HCOOMe → O2CH + CH3⁻", "ωB97M-V": 3.81, "PBE0-D3(BJ)": 3.74, "r²SCAN-D4": 3.48, "B2GP-PLYP-D3(BJ)": 3.93, "CCSD(T)": 3.84}, {"member": "e⁻ + AcOMe → CH3OCO + CH3⁻", "ωB97M-V": 4.02, "PBE0-D3(BJ)": 4.03, "r²SCAN-D4": 3.85, "B2GP-PLYP-D3(BJ)": 3.98, "CCSD(T)": 3.96}, {"member": "e⁻ + AcOMe → OAc + CH3⁻", "ωB97M-V": 3.72, "PBE0-D3(BJ)": 3.61, "r²SCAN-D4": 3.32, "B2GP-PLYP-D3(BJ)": 3.66, "CCSD(T)": 3.67}, {"member": "e⁻ + AcOEt → CH3C(O)OCH2 + CH3⁻", "note": "CH3C(O)OCH2 keeps 1 imaginary mode, of up to 155i cm⁻¹, which pushing the atoms that way didn't remove.", "ωB97M-V": 3.74, "PBE0-D3(BJ)": 3.74, "r²SCAN-D4": 3.55, "B2GP-PLYP-D3(BJ)": 3.74, "CCSD(T)": 3.74}, {"member": "e⁻ + AcOEt → CH3CH2OCO + CH3⁻", "ωB97M-V": 3.98, "PBE0-D3(BJ)": 3.99, "r²SCAN-D4": 3.82, "B2GP-PLYP-D3(BJ)": 3.94, "CCSD(T)": 3.93}, {"member": "e⁻ + CH2=CMeCOOMe → CH3C(CH2)CO2 + CH3⁻", "ωB97M-V": 3.71, "PBE0-D3(BJ)": 3.59, "r²SCAN-D4": 3.31, "B2GP-PLYP-D3(BJ)": 3.65, "CCSD(T)": 3.67}, {"member": "e⁻ + CH2=CMeCOOMe → CH3OC(O)CCH2 + CH3⁻", "ωB97M-V": 4.31, "PBE0-D3(BJ)": 4.31, "r²SCAN-D4": 4.08, "B2GP-PLYP-D3(BJ)": 4.36, "CCSD(T)": 4.34}, {"member": "e⁻ + AcOnBu → CH3CH2CH2CH2OCO + CH3⁻", "ωB97M-V": 3.99, "PBE0-D3(BJ)": 4.0, "r²SCAN-D4": 3.82, "B2GP-PLYP-D3(BJ)": 3.95, "CCSD(T)": 3.94}, {"member": "e⁻ + AcOtBu → (CH3)3COCO + CH3⁻", "ωB97M-V": 3.92, "PBE0-D3(BJ)": 3.92, "r²SCAN-D4": 3.73, "B2GP-PLYP-D3(BJ)": 3.87, "CCSD(T)": 3.87}, {"member": "e⁻ + AcOtBu → CH3C(O)OC(CH3)2 + CH3⁻", "ωB97M-V": 3.69, "PBE0-D3(BJ)": 3.61, "r²SCAN-D4": 3.43, "B2GP-PLYP-D3(BJ)": 3.68, "CCSD(T)": 3.72}, {"member": "e⁻ + PGMEA → CH3OCH2CH(CH3)OCO + CH3⁻", "ωB97M-V": 3.99, "PBE0-D3(BJ)": 4.0, "r²SCAN-D4": 3.82, "B2GP-PLYP-D3(BJ)": 3.95, "CCSD(T)": 3.94}], "agreement": {"margin": 0.05, "all methods": {"on_each_member's_sign": {"agree": 11, "disagree": 0}, "on_each_pair's_order": {"agree": 36, "disagree": 2, "too_close_to_tell": 17}}, "PBE0-D3(BJ) against ωB97M-V": {"on_each_member's_sign": {"agree": 11, "disagree": 0}, "on_each_pair's_order": {"agree": 42, "disagree": 0, "too_close_to_tell": 13}, "mean_difference": -0.0309, "mean_absolute_difference_as_percent_of_the_mean_size": 1.0, "mean_absolute_difference_in_changes_between_members_as_percent_of_their_mean_size": 26.8}, "r²SCAN-D4 against ωB97M-V": {"on_each_member's_sign": {"agree": 11, "disagree": 0}, "on_each_pair's_order": {"agree": 41, "disagree": 1, "too_close_to_tell": 13}, "mean_difference": -0.243, "mean_absolute_difference_as_percent_of_the_mean_size": 6.2, "mean_absolute_difference_in_changes_between_members_as_percent_of_their_mean_size": 48.5}, "B2GP-PLYP-D3(BJ) against ωB97M-V": {"on_each_member's_sign": {"agree": 11, "disagree": 0}, "on_each_pair's_order": {"agree": 38, "disagree": 1, "too_close_to_tell": 16}, "mean_difference": -0.0155, "mean_absolute_difference_as_percent_of_the_mean_size": 1.2, "mean_absolute_difference_in_changes_between_members_as_percent_of_their_mean_size": 26.6}, "CCSD(T) against ωB97M-V": {"on_each_member's_sign": {"agree": 11, "disagree": 0}, "on_each_pair's_order": {"agree": 42, "disagree": 0, "too_close_to_tell": 13}, "mean_difference": -0.0236, "mean_absolute_difference_as_percent_of_the_mean_size": 1.0, "mean_absolute_difference_in_changes_between_members_as_percent_of_their_mean_size": 19.2}}}, {"quantity": "the threshold at 0 K of dissociative ionisation, in eV", "methods_and_checks": ["A threshold is the least energy that an electron has to bring for the parts at rest, with no barrier or resonance calculated, and a negative one means that the step gives out energy. Single points in PySCF, in a triple-zeta basis with diffuse functions (quadruple zeta for CCSD(T)), on ωB97X-D3(BJ) structures, with a shared spin–orbit shift and, unless the value is vertical, zero-point energy. A member may never have been made. Each ion has the lowest form that any start reached. Other isomers weren't searched for, and may lie lower. The check that follows covers only the members that are marked as within it. On 16 measured thresholds of dissociative ionisation (of halomethanes, three hydrides and three carbonyls), ωB97M-V is off by a mean of 0.25 eV (2.1%), which passes the limit of 3% that was set beforehand, as do its trends."], "members": [{"member": "e⁻ + HCOOMe → O2CH⁺ (rearranged) + CH3 + 2 e⁻", "note": "O2CH⁺ has 1 stretched or broken C–H bond (1.91 Å) and 1 new O–H contact at a bonding distance (0.99 Å). So this value isn't comparable with an intact ion's.", "ωB97M-V": 11.31, "PBE0-D3(BJ)": 11.32, "r²SCAN-D4": 11.15, "B2GP-PLYP-D3(BJ)": 11.23, "CCSD(T)": 11.32}, {"member": "e⁻ + AcOMe → CH3OCO⁺ + CH3 + 2 e⁻", "note": "It's within the check.", "ωB97M-V": 11.38, "PBE0-D3(BJ)": 11.41, "r²SCAN-D4": 11.21, "B2GP-PLYP-D3(BJ)": 11.23, "CCSD(T)": 11.37}, {"member": "e⁻ + AcOMe → OAc⁺ (rearranged) + CH3 + 2 e⁻", "note": "OAc⁺ has 1 stretched or broken C–C bond (2.47 Å) and 1 new C–O contact at a bonding distance (1.56 Å). So this value isn't comparable with an intact ion's.", "ωB97M-V": 11.38, "PBE0-D3(BJ)": 11.41, "r²SCAN-D4": 11.21, "B2GP-PLYP-D3(BJ)": 11.23, "CCSD(T)": 11.38}, {"member": "e⁻ + AcOEt → CH3C(O)OCH2⁺ + CH3 + 2 e⁻", "note": "It's within the check.", "ωB97M-V": 10.94, "PBE0-D3(BJ)": 11.04, "r²SCAN-D4": 10.77, "B2GP-PLYP-D3(BJ)": 10.81, "CCSD(T)": 10.95}, {"member": "e⁻ + AcOEt → CH3CH2OCO⁺ + CH3 + 2 e⁻", "note": "It's within the check.", "ωB97M-V": 10.97, "PBE0-D3(BJ)": 10.99, "r²SCAN-D4": 10.75, "B2GP-PLYP-D3(BJ)": 10.82, "CCSD(T)": 11.0}, {"member": "e⁻ + CH2=CMeCOOMe → CH3C(CH2)CO2⁺ (as loosely held pieces) + CH3 + 2 e⁻", "note": "CH3C(CH2)CO2⁺ has 1 stretched or broken C–C bond (4.04 Å). Without the long bond, its pieces are C3H5 (Hirshfeld charge +0.91) and CO2 (Hirshfeld charge +0.09). So this value isn't comparable with an intact ion's."}, {"member": "e⁻ + CH2=CMeCOOMe → CH3OC(O)CCH2⁺ (rearranged) + CH3 + 2 e⁻", "note": "CH3OC(O)CCH2⁺ has 1 new C–O contact at a bonding distance (1.55 Å). So this value isn't comparable with an intact ion's.", "ωB97M-V": 12.4, "PBE0-D3(BJ)": 12.33, "r²SCAN-D4": 12.11, "B2GP-PLYP-D3(BJ)": 12.38, "CCSD(T)": 12.52}, {"member": "e⁻ + AcOnBu → CH3CH2CH2CH2OCO⁺ + CH3 + 2 e⁻", "note": "It's within the check.", "ωB97M-V": 10.83, "PBE0-D3(BJ)": 10.83, "r²SCAN-D4": 10.59, "B2GP-PLYP-D3(BJ)": 10.68, "CCSD(T)": 10.86}, {"member": "e⁻ + AcOtBu → (CH3)3COCO⁺ (as loosely held pieces) + CH3 + 2 e⁻", "note": "(CH3)3COCO⁺ has 1 stretched or broken C–O bond (2.82 Å). Without the long bond, its pieces are C4H9 (Hirshfeld charge +0.93) and CO2 (Hirshfeld charge +0.07). So this value isn't comparable with an intact ion's.", "ωB97M-V": 9.58, "PBE0-D3(BJ)": 9.54, "r²SCAN-D4": 9.27, "B2GP-PLYP-D3(BJ)": 9.43, "CCSD(T)": 9.72}, {"member": "e⁻ + AcOtBu → CH3C(O)OC(CH3)2⁺ + CH3 + 2 e⁻", "note": "It's within the check.", "ωB97M-V": 9.94, "PBE0-D3(BJ)": 9.9, "r²SCAN-D4": 9.67, "B2GP-PLYP-D3(BJ)": 9.89, "CCSD(T)": 10.08}, {"member": "e⁻ + PGMEA → CH3OCH2CH(CH3)OCO⁺ (as loosely held pieces) + CH3 + 2 e⁻", "note": "CH3OCH2CH(CH3)OCO⁺ has 1 stretched or broken C–O bond (3.07 Å) and 1 new O–C contact at a bonding distance (1.52 Å). Without the long bond, its pieces are C4H9O (Hirshfeld charge +0.95) and CO2 (Hirshfeld charge +0.05). So this value isn't comparable with an intact ion's.", "ωB97M-V": 9.9, "PBE0-D3(BJ)": 9.89, "r²SCAN-D4": 9.65, "B2GP-PLYP-D3(BJ)": 9.7, "CCSD(T)": 9.88}]}, {"quantity": "the threshold at 0 K of dissociative attachment, with the electron on what remains, in eV", "methods_and_checks": ["A threshold is the least energy that an electron has to bring for the parts at rest, with no barrier or resonance calculated, and a negative one means that the step gives out energy. Single points in PySCF, in a triple-zeta basis with diffuse functions (quadruple zeta for CCSD(T)), on ωB97X-D3(BJ) structures, with a shared spin–orbit shift and, unless the value is vertical, zero-point energy. A member may never have been made. Each ion has the lowest form that any start reached. Other isomers weren't searched for, and may lie lower. Thresholds of attachment aren't checked against measurements."], "members": [{"member": "e⁻ + HCOOMe → O2CH⁻ + CH3", "ωB97M-V": 0.37, "PBE0-D3(BJ)": 0.33, "r²SCAN-D4": 0.15, "B2GP-PLYP-D3(BJ)": 0.27, "CCSD(T)": 0.32}, {"member": "e⁻ + AcOMe → CH3OCO⁻ + CH3", "ωB97M-V": 2.7, "PBE0-D3(BJ)": 2.84, "r²SCAN-D4": 2.6, "B2GP-PLYP-D3(BJ)": 2.71, "CCSD(T)": 2.66}, {"member": "e⁻ + AcOMe → OAc⁻ + CH3", "ωB97M-V": 0.54, "PBE0-D3(BJ)": 0.52, "r²SCAN-D4": 0.33, "B2GP-PLYP-D3(BJ)": 0.45, "CCSD(T)": 0.48}, {"member": "e⁻ + AcOEt → CH3C(O)OCH2⁻ + CH3", "ωB97M-V": 3.25, "PBE0-D3(BJ)": 3.29, "r²SCAN-D4": 3.05, "B2GP-PLYP-D3(BJ)": 3.25, "CCSD(T)": 3.24}, {"member": "e⁻ + AcOEt → CH3CH2OCO⁻ + CH3", "ωB97M-V": 2.68, "PBE0-D3(BJ)": 2.83, "r²SCAN-D4": 2.58, "B2GP-PLYP-D3(BJ)": 2.68, "CCSD(T)": 2.63}, {"member": "e⁻ + CH2=CMeCOOMe → CH3C(CH2)CO2⁻ + CH3", "ωB97M-V": 0.35, "PBE0-D3(BJ)": 0.34, "r²SCAN-D4": 0.15, "B2GP-PLYP-D3(BJ)": 0.27, "CCSD(T)": 0.31}, {"member": "e⁻ + CH2=CMeCOOMe → CH3OC(O)CCH2⁻ + CH3", "ωB97M-V": 2.63, "PBE0-D3(BJ)": 2.63, "r²SCAN-D4": 2.39, "B2GP-PLYP-D3(BJ)": 2.6, "CCSD(T)": 2.64}, {"member": "e⁻ + AcOnBu → CH3CH2CH2CH2OCO⁻ + CH3", "ωB97M-V": 2.62, "PBE0-D3(BJ)": 2.78, "r²SCAN-D4": 2.51, "B2GP-PLYP-D3(BJ)": 2.63, "CCSD(T)": 2.57}, {"member": "e⁻ + AcOtBu → (CH3)3COCO⁻ + CH3", "ωB97M-V": 2.65, "PBE0-D3(BJ)": 2.84, "r²SCAN-D4": 2.53, "B2GP-PLYP-D3(BJ)": 2.6, "CCSD(T)": 2.55}, {"member": "e⁻ + AcOtBu → CH3C(O)OC(CH3)2⁻ + CH3", "ωB97M-V": 3.2, "PBE0-D3(BJ)": 3.18, "r²SCAN-D4": 2.96, "B2GP-PLYP-D3(BJ)": 3.18, "CCSD(T)": 3.2}, {"member": "e⁻ + PGMEA → CH3OCH2CH(CH3)OCO⁻ + CH3", "ωB97M-V": 2.52, "PBE0-D3(BJ)": 2.68, "r²SCAN-D4": 2.41, "B2GP-PLYP-D3(BJ)": 2.53, "CCSD(T)": 2.47}], "agreement": {"margin": 0.05, "all methods": {"on_each_member's_sign": {"agree": 11, "disagree": 0}, "on_each_pair's_order": {"agree": 43, "disagree": 2, "too_close_to_tell": 10}}, "PBE0-D3(BJ) against ωB97M-V": {"on_each_member's_sign": {"agree": 11, "disagree": 0}, "on_each_pair's_order": {"agree": 44, "disagree": 0, "too_close_to_tell": 11}, "mean_difference": 0.0682, "mean_absolute_difference_as_percent_of_the_mean_size": 4.0, "mean_absolute_difference_in_changes_between_members_as_percent_of_their_mean_size": 8.8}, "r²SCAN-D4 against ωB97M-V": {"on_each_member's_sign": {"agree": 11, "disagree": 0}, "on_each_pair's_order": {"agree": 45, "disagree": 0, "too_close_to_tell": 10}, "mean_difference": -0.168, "mean_absolute_difference_as_percent_of_the_mean_size": 7.9, "mean_absolute_difference_in_changes_between_members_as_percent_of_their_mean_size": 5.7}, "B2GP-PLYP-D3(BJ) against ωB97M-V": {"on_each_member's_sign": {"agree": 11, "disagree": 0}, "on_each_pair's_order": {"agree": 45, "disagree": 0, "too_close_to_tell": 10}, "mean_difference": -0.0309, "mean_absolute_difference_as_percent_of_the_mean_size": 1.7, "mean_absolute_difference_in_changes_between_members_as_percent_of_their_mean_size": 4.1}, "CCSD(T) against ωB97M-V": {"on_each_member's_sign": {"agree": 11, "disagree": 0}, "on_each_pair's_order": {"agree": 45, "disagree": 0, "too_close_to_tell": 10}, "mean_difference": -0.04, "mean_absolute_difference_as_percent_of_the_mean_size": 2.0, "mean_absolute_difference_in_changes_between_members_as_percent_of_their_mean_size": 2.9}}}]}